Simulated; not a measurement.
{"formula": "Sr2Ta2O7", "space_group": "C2/m", "property": "shifts of the vibrations at Γ with pressure", "method": {"name": "harmonic modes at Γ, from force constants by perturbation theory in r²SCAN, in cells with 2% less and more volume, with the shape and atoms relaxed", "program": "The DFT code, with our own scripts for the modes and their slopes", "known_error": "In our tests on 14 insulators without moments, half of 62 measured slopes, all under 10 cm⁻¹ per GPa, were met within 0.4, and nine in ten within 1.1."}, "notes": ["A Grüneisen parameter is −d ln ν/d ln V, and a slope is that times the frequency over the bulk modulus, both at zero pressure and 0 K.", "In our tests, two codes' Grüneisen parameters differed by up to 0.15 for lines above 170 cm⁻¹, and mostly by up to 0.4 for those from 90 to 150, and none under 90 was compared. For a line near 90 cm⁻¹ that pressure softens fast, they were −5.9 and −4.4.", "Polar modes are taken at their transverse frequencies.", "The cell's angles change too, so the axes' changes needn't add up to the volume's.", "The values leave out spin–orbit coupling.", "The remaining notes are on the crystal's structure and ground state.", "In a wide-gap oxide of Ti, V, Nb, Ta, Mo or W, the gap in r²SCAN is typically 0 to 15% below the measured edge of absorption, by our tests."], "caution": "The crystal's structure or ground state is in some doubt; see the notes after the results.", "values": {"highest_mode_slope_cm-1_per_GPa": 7.1, "highest_mode_gruneisen_parameter": 0.7, "least_gruneisen_parameter_of_modes_from_50_cm-1": -4.9, "modes": [{"frequency_cm-1": 74, "symmetry": "Bg", "allowed_in": "Raman", "gruneisen_parameter": -4.9, "slope_cm-1_per_GPa": -4.2, "kinetic_energy_and_motion": "Ta 50%, O 45%; turns Ta₂O₇ groups"}, {"frequency_cm-1": 112, "symmetry": "Bu", "allowed_in": "infrared", "gruneisen_parameter": 1.6, "slope_cm-1_per_GPa": 2.0, "kinetic_energy_and_motion": "Sr 55%, Ta 37%"}, {"frequency_cm-1": 113, "symmetry": "Bg", "allowed_in": "Raman", "gruneisen_parameter": 1.1, "slope_cm-1_per_GPa": 1.4, "kinetic_energy_and_motion": "Sr 90%"}, {"frequency_cm-1": 127, "symmetry": "Ag", "allowed_in": "Raman", "gruneisen_parameter": 0.0, "slope_cm-1_per_GPa": 0.0, "kinetic_energy_and_motion": "Ta 43%, Sr 41%, O 15%"}, {"frequency_cm-1": 142, "symmetry": "Au", "allowed_in": "infrared", "gruneisen_parameter": -2.5, "slope_cm-1_per_GPa": -4.1, "kinetic_energy_and_motion": "O 70%, Sr 27%; bends Ta₂O₇ groups"}, {"frequency_cm-1": 155, "symmetry": "Bu", "allowed_in": "infrared", "gruneisen_parameter": 0.8, "slope_cm-1_per_GPa": 1.4, "kinetic_energy_and_motion": "O 45%, Sr 39%, Ta 16%"}, {"frequency_cm-1": 155, "symmetry": "Au", "allowed_in": "infrared", "gruneisen_parameter": 0.5, "slope_cm-1_per_GPa": 0.8, "kinetic_energy_and_motion": "O 62%, Sr 26%; bends Ta₂O₇ groups"}, {"frequency_cm-1": 162, "symmetry": "Bg", "allowed_in": "Raman", "gruneisen_parameter": -0.4, "slope_cm-1_per_GPa": -0.8, "kinetic_energy_and_motion": "Sr 54%, O 34%"}, {"frequency_cm-1": 170, "symmetry": "Ag", "allowed_in": "Raman", "gruneisen_parameter": 1.86, "slope_cm-1_per_GPa": 3.6, "kinetic_energy_and_motion": "Ta 51%, Sr 40%"}, {"frequency_cm-1": 199, "symmetry": "Bu", "allowed_in": "infrared", "gruneisen_parameter": 1.4, "slope_cm-1_per_GPa": 3.2, "kinetic_energy_and_motion": "O 57%, Sr 37%"}, {"frequency_cm-1": 210, "symmetry": "Ag", "allowed_in": "Raman", "gruneisen_parameter": 1.55, "slope_cm-1_per_GPa": 3.7, "kinetic_energy_and_motion": "Ta 76%, Sr 16%; stretches Ta–O symmetrically"}, {"frequency_cm-1": 221, "symmetry": "Au", "allowed_in": "infrared", "gruneisen_parameter": 1.84, "slope_cm-1_per_GPa": 4.6, "kinetic_energy_and_motion": "O 72%, Sr 20%; bends Ta₂O₇ groups"}, {"frequency_cm-1": 227, "symmetry": "Bg", "allowed_in": "Raman", "gruneisen_parameter": 1.61, "slope_cm-1_per_GPa": 4.2, "kinetic_energy_and_motion": "Sr 49%, O 26%, Ta 25%"}, {"frequency_cm-1": 250, "symmetry": "Bu", "allowed_in": "infrared", "gruneisen_parameter": -0.57, "slope_cm-1_per_GPa": -1.6, "kinetic_energy_and_motion": "O 93%; bends Ta₂O₇ groups"}, {"frequency_cm-1": 276, "symmetry": "Bu", "allowed_in": "infrared", "gruneisen_parameter": 0.42, "slope_cm-1_per_GPa": 1.3, "kinetic_energy_and_motion": "O 83%; bends Ta₂O₇ groups"}, {"frequency_cm-1": 281, "symmetry": "Bg", "allowed_in": "Raman", "gruneisen_parameter": 1.89, "slope_cm-1_per_GPa": 6.1, "kinetic_energy_and_motion": "O 99%; bends Ta₂O₇ groups"}, {"frequency_cm-1": 286, "symmetry": "Ag", "allowed_in": "Raman", "gruneisen_parameter": -0.08, "slope_cm-1_per_GPa": -0.2, "kinetic_energy_and_motion": "O 89%; bends Ta₂O₇ groups"}, {"frequency_cm-1": 338, "symmetry": "Ag", "allowed_in": "Raman", "gruneisen_parameter": 0.83, "slope_cm-1_per_GPa": 3.2, "kinetic_energy_and_motion": "O 93%; bends Ta₂O₇ groups"}, {"frequency_cm-1": 340, "symmetry": "Au", "allowed_in": "infrared", "gruneisen_parameter": 0.49, "slope_cm-1_per_GPa": 1.9, "kinetic_energy_and_motion": "O 92%; bends Ta₂O₇ groups"}, {"frequency_cm-1": 365, "symmetry": "Bg", "allowed_in": "Raman", "gruneisen_parameter": 1.3, "slope_cm-1_per_GPa": 5.4, "kinetic_energy_and_motion": "O 97%; bends Ta₂O₇ groups"}, {"frequency_cm-1": 381, "symmetry": "Bu", "allowed_in": "infrared", "gruneisen_parameter": 0.79, "slope_cm-1_per_GPa": 3.4, "kinetic_energy_and_motion": "O 95%; bends Ta₂O₇ groups"}, {"frequency_cm-1": 446, "symmetry": "Au", "allowed_in": "infrared", "gruneisen_parameter": 1.0, "slope_cm-1_per_GPa": 5.1, "kinetic_energy_and_motion": "O 98%; bends Ta₂O₇ groups"}, {"frequency_cm-1": 447, "symmetry": "Ag", "allowed_in": "Raman", "gruneisen_parameter": 0.58, "slope_cm-1_per_GPa": 3.0, "kinetic_energy_and_motion": "O 95%; bends Ta₂O₇ groups"}, {"frequency_cm-1": 622, "symmetry": "Bu", "allowed_in": "infrared", "gruneisen_parameter": 1.09, "slope_cm-1_per_GPa": 7.7, "kinetic_energy_and_motion": "O 92%; stretches Ta–O antisymmetrically"}, {"frequency_cm-1": 671, "symmetry": "Ag", "allowed_in": "Raman", "gruneisen_parameter": 0.93, "slope_cm-1_per_GPa": 7.1, "kinetic_energy_and_motion": "O 92%; stretches Ta–O antisymmetrically"}, {"frequency_cm-1": 698, "symmetry": "Bu", "allowed_in": "infrared", "gruneisen_parameter": 1.0, "slope_cm-1_per_GPa": 8.0, "kinetic_energy_and_motion": "O 92%; stretches Ta–O antisymmetrically"}, {"frequency_cm-1": 726, "symmetry": "Au", "allowed_in": "infrared", "gruneisen_parameter": 0.78, "slope_cm-1_per_GPa": 6.4, "kinetic_energy_and_motion": "O 89%; stretches Ta–O antisymmetrically"}, {"frequency_cm-1": 740, "symmetry": "Bg", "allowed_in": "Raman", "gruneisen_parameter": 0.77, "slope_cm-1_per_GPa": 6.5, "kinetic_energy_and_motion": "O 89%; stretches Ta–O antisymmetrically"}, {"frequency_cm-1": 855, "symmetry": "Ag", "allowed_in": "Raman", "gruneisen_parameter": 0.63, "slope_cm-1_per_GPa": 6.2, "kinetic_energy_and_motion": "O 98%; stretches Ta–O"}, {"frequency_cm-1": 889, "symmetry": "Bu", "allowed_in": "infrared", "gruneisen_parameter": 0.7, "slope_cm-1_per_GPa": 7.1, "kinetic_energy_and_motion": "O 100%; stretches Ta–O"}], "bulk_modulus_GPa": 88, "percent_change_of_axes_for_1_percent_of_volume": {"a": 0.16, "b": 0.45, "c": 0.39}}, "structure": {"cell": {"a": 6.824, "b": 10.348, "c": 5.676, "beta": 101.97}, "sites": [["Sr", "4g", 0, 0.3138, 0], ["Ta", "4i", 0.2509, 0, 0.3928], ["O", "2c", 0, 0, 0.5], ["O", "4i", 0.4347, 0, 0.6979], ["O", "8j", 0.2231, 0.1491, 0.213]], "relaxed_in": "r²SCAN", "starting_structure": "a calculated one from the Alexandria database"}, "ground_state": {"method": "r²SCAN", "program": "dft", "energy_above_hull_meV_per_atom": 109, "magnetic_order": "none"}, "notes_on_the_results": {"notes": ["A separate calculation of its harmonic spectrum, by frozen waves, found no imaginary mode at its own wavevectors.", "The remaining notes are on the crystal's structure and ground state.", "The crystal lies 109 meV per atom above another structure of this formula, one from the Materials Project in space group Cmc2_1."]}, "run_times": {"this_property": ["r²SCAN relaxation in a fixed cell, 9 runs (11 atoms, 216 k-points): from 10 s (4 steps) to 17 s (5 steps) on 16 vCPUs (AMD EPYC), summing to 2.0 min.", "r²SCAN DFPT Γ-point phonons with their ground state, 3 runs (11 atoms, 48 k-points): 19 to 34 s each on 16 vCPUs (Intel Xeon), summing to 77 s.", "Together these used 53 vCPU-minutes."]}}